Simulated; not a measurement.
{"formula": "C10H14O3Se", "space_group": "P-1", "property": "Bader charges", "method": {"name": "r²SCAN+rVV10, with Bader's analysis of the density", "program": "our DFT code", "known_error": "In our tests on over 100 crystals, our DFT code's and VASP's mean charges of an element differed by 0.01 e in the median, and by about 0.3 e at most, in perchlorates, where our DFT code's match a calculation with all the electrons."}, "notes": ["Sites are numbered by element in the order of the structure's list, and are given only where an element's atoms differ by 0.05 e or more.", "A Bader charge is not an oxidation state: in a salt it's usually smaller, and in an alloy it also counts how the atoms share the space.", "Our own script averages the atoms' charges, and gives any maximum of the density on a bond between two like atoms of a non-metal or metalloid to those atoms.", "The remaining notes are on the crystal's structure and ground state.", "In a crystal of molecules, the gap in r²SCAN+rVV10 was typically 35 to 45% narrower than by G₀W₀ in our tests."], "structure": {"cell": {"a": 6.284, "b": 9.212, "c": 9.309, "alpha": 72.94, "beta": 73.75, "gamma": 81.59}, "sites": [["C", "2i", 0.0141, 0.2186, 0.4368], ["C", "2i", 0.0888, 0.1781, 0.1988], ["C", "2i", 0.1012, 0.53, 0.7009], ["C", "2i", 0.1484, 0.443, 0.2787], ["C", "2i", 0.1563, 0.7669, 0.7708], ["C", "2i", 0.1756, 0.6927, 0.6393], ["C", "2i", 0.273, 0.5763, 0.2614], ["C", "2i", 0.303, 0.8998, 0.7178], ["C", "2i", 0.3047, 0.9708, 0.844], ["C", "2i", 0.4175, 0.1172, 0.7903], ["H", "2i", 0.0303, 0.8434, 0.4412], ["H", "2i", 0.1423, 0.095, 0.131], ["H", "2i", 0.1466, 0.4676, 0.8084], ["H", "2i", 0.1666, 0.4659, 0.6136], ["H", "2i", 0.1966, 0.685, 0.8726], ["H", "2i", 0.2005, 0.6226, 0.3613], ["H", "2i", 0.2609, 0.9881, 0.6197], ["H", "2i", 0.259, 0.6651, 0.1563], ["H", "2i", 0.3393, 0.7017, 0.558], ["H", "2i", 0.3065, 0.2084, 0.7388], ["H", "2i", 0.4484, 0.5429, 0.2559], ["H", "2i", 0.4304, 0.8897, 0.3005], ["H", "2i", 0.4554, 0.1443, 0.8863], ["H", "2i", 0.4766, 0.8605, 0.6745], ["O", "2i", 0.1191, 0.1119, 0.3507], ["O", "2i", 0.1665, 0.3271, 0.4161], ["O", "2i", 0.2226, 0.9128, 0.9805], ["Se", "2i", 0.2819, 0.3544, 0.0948]], "relaxed_in": "r²SCAN+rVV10", "starting_structure": "a measured one from the Crystallography Open Database"}, "values": {"mean_charges_e": {"C": 0.26, "H": 0.05, "O": -1.14, "Se": 0.03}, "charges_of_unlike_sites_e": {"C1": 0.96, "C2": 0.34, "C3": -0.01, "C4": 0.38, "C5": 0.05, "C6": 0.0, "C7": -0.01, "C8": -0.05, "C9": 1.04, "C10": -0.07, "H1": 0.08, "H2": 0.12, "H3": 0.05, "H4": 0.03, "H5": 0.06, "H6": 0.02, "H7": 0.03, "H8": 0.08, "H9": 0.03, "H10": 0.05, "H11": 0.03, "H12": 0.04, "H13": 0.06, "H14": 0.08, "O1": -1.1, "O2": -1.1, "O3": -1.21}, "mean_basin_volumes_Å3": {"C": 7.8, "H": 6.4, "O": 14.9, "Se": 29.2}}, "ground_state": {"method": "r²SCAN+rVV10", "program": "our DFT code", "energy_above_hull_meV_per_atom": 180, "magnetic_order": "none"}, "notes_on_the_results": {"notes": ["The basins leave out 2% of the cell, where the density is under 0.001 electrons per bohr³."]}, "run_times": {"this_property": ["Our DFT code, r²SCAN+rVV10 single point with Bader charges (56 atoms, 80 k-points): 54 s on 16 vCPUs (Intel Xeon)."]}}